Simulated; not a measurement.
{"step": "CH3O* → CH3* + O*", "face": "Mo(111)", "about": "Part of a network of reactions for the thermal atomic layer deposition of Mo on itself. The slab was cut from the crystal at rev-vdW-DF2's lattice (a = 3.149 Å), and is 9.7 Å thick, with its lowest 50% of atoms held. In rev-vdW-DF2 its surface energy is 8% above that of the lowest face that was tried, (110). In rev-vdW-DF2's tests of this slab with Cl, CO and an adatom, a finer k-mesh than the energies' moved an energy of adsorption by up to 0.03 eV (1.5%), a wider cell (where the site was the same) by 0.010 eV (0.6%), and more held layers by 0.06 eV (3.7%), where the percentages are of those energies' mean size.", "method": "Plane-wave PAW DFT in our DFT code. rev-vdW-DF2 made the structures and vibrations, from starts that learned potentials proposed, and r²SCAN+rVV10, optB88-vdW and RPBE are single points on those structures. optB88-vdW is close kin to rev-vdW-DF2, so their agreement shows little, and RPBE has no dispersion, so it binds large fragments too weakly. A star marks what is adsorbed. Each fragment is alone in its cell on a clean face, where a film that grows is crowded and rough. Energies are electronic, with no zero-point energy unless they say so. The slab is Mo84, with its lowest 42 atoms held, in a cell of 1.20 nm² by 25 Å, with a dipole correction. Its k-mesh is 2×2 shifted for structures and 3×3 shifted for energies, which are extrapolated from a Gaussian smearing of 0.2 eV. Each energy had a search for lower electronic states. rev-vdW-DF2's also tested for a magnet, and the other methods have spin only where it found one. Wavenumbers are with the slab held still, so by the reduced mass the stretch of a bond to one of its atoms is too low, by up to about half where that atom is much the lighter. Reactants and products are each at their lowest found, and apart, from runs that aren't among those timed here. Atoms count as bonded within 1.22 times the sum of their covalent radii plus 0.1 Å, and hollows of different stacking aren't told apart.", "search": "The learned potential PET-MAD began 18 scans and 40 guesses with the bonds half made, and refined the lowest, which it also tried at 24 other places. Another learned potential climbed from 32 copies of the lowest tops. DFT tried 3 of the lowest paths, and a lower one may exist. Moves between sites and conformers are taken to be faster than the step. One calculator jumped between all these structures, which is the likely cause of any warning on its trajectory's energy.", "known_errors": ["Against 15 barriers of small molecules on Ru, Rh, Ir and NiAl, derived from measurements (three are those of functionals that match molecular beams, one of them RPBE), the mean absolute error was 0.41 eV (46% of the mean size) in rev-vdW-DF2, 0.50 (55%) in r²SCAN+rVV10, 0.35 (39%) in optB88-vdW and 0.16 (18%) in RPBE. On average rev-vdW-DF2 put the 7 from the gas 0.56 eV (77%) too low, the 5 splittings on the surface 0.29 eV (31%) too low and the 3 recombinations 0.28 eV (22%) too high. In rev-vdW-DF2, 29 differences between them of over 0.2 eV (0.87 on average) were 58% off, and 86% had the right sign. So rev-vdW-DF2 missed our pass mark (0.2 eV and 25%, with differences under 50% off and 85% right in sign). RPBE met it. Trends between faces are barely tested. No measured case had a halogen, a precursor or a large ligand, or was on Mo or a silicide.", "A random 162 steps were searched again on PET-MAD alone, about three times as hard and from another seed. In rev-vdW-DF2 its top was over 0.1 eV lower (about 14% of a typical barrier) in 24, and that much higher in 11. Only 10 of the lower ones were converged saddles that lead to the products, and those were at most 0.5 eV lower.", "As a test of the program alone, VASP made r²SCAN+rVV10 single points on the same structures for 1099 steps of smaller fragments without spin. Its barriers differed from our DFT code's by a mean 0.004 eV (0.6% of their mean size), and by at most 0.03."], "outcome": "The top is a saddle that was converged on DFT's forces, with a negative curvature along its mode. DFT relaxations from its two sides gave the structures before and after it. Those could stop at 0.05 eV/Å, so either may be a shelf and no true minimum.", "top_above_the_reactants_eV": {"rev-vdW-DF2": 1.23, "r²SCAN+rVV10": 1.37, "optB88-vdW": 1.27, "RPBE": 1.34, "range": "0.14 eV, 11% of their mean size (0.14 eV without RPBE)"}, "reaction_energy_eV": {"rev-vdW-DF2": -1.02, "r²SCAN+rVV10": -1.13, "optB88-vdW": -0.97, "RPBE": -0.76, "range": "0.37 eV, 38% of their mean size (0.16 eV without RPBE)", "signs": "agree"}, "rates": {"about": "By transition-state theory, at kT/h over the highest in free energy of the top and the two sides, with no tunnelling, diffusion or count of equivalent paths. Where two fragments meet, a constant is per site, and is to be multiplied by both coverages. The adsorbate's atoms vibrate harmonically on a rigid slab, with imaginary modes and those under 50 cm⁻¹ raised to that, which understates the entropy of what is loosely bound.", "°C": [200, 300, 400], "forward": {"rev-vdW-DF2_zero_point_change_to_the_top_eV": -0.14, "rev-vdW-DF2_prefactor_over_the_top_at_300_°C_per_s": "2.5e+12", "log10_rate_constant_per_s": {"rev-vdW-DF2": [0.7, 2.8, 4.3], "r²SCAN+rVV10": [-0.7, 1.6, 3.3], "optB88-vdW": [0.3, 2.5, 4.0], "RPBE": [-0.5, 1.8, 3.5], "range": [1.4, 1.2, 1.0], "range_without_RPBE": [1.4, 1.2, 1.0]}}, "backward": {"rev-vdW-DF2_zero_point_change_to_the_top_eV": -0.02, "rev-vdW-DF2_prefactor_over_the_top_at_300_°C_per_s": "9.8e+12", "log10_rate_constant_per_s": {"rev-vdW-DF2": [-10.8, -6.7, -3.7], "r²SCAN+rVV10": [-13.4, -8.8, -5.5], "optB88-vdW": [-10.7, -6.5, -3.6], "RPBE": [-9.3, -5.3, -2.6], "range": [4.1, 3.5, 2.9], "range_without_RPBE": [2.7, 2.3, 1.9]}}}, "in_rev-vdW-DF2": {"apart": {"CH3O*": "O to 2 Mo", "CH3*": "C to 3 Mo", "O*": "O to 4 Mo"}, "along_the_path": {"before": {"eV_against_the_top_on_the_structures_mesh": -1.21, "parting_C1–O5_Å": 1.42, "bonded": "O to 2 Mo"}, "top": {"eV_against_the_top_on_the_structures_mesh": 0.0, "parting_C1–O5_Å": 1.93, "bonded": "C to 1 Mo; H to 1 Mo (×2); O to 2 Mo"}, "after": {"eV_against_the_top_on_the_structures_mesh": -1.7, "parting_C1–O5_Å": 3.5, "bonded": "C to 1 Mo; O to 2 Mo"}}, "at_the_top": {"bonds_to_the_slab_Å": {"C1–Mo(s)": [2.27], "H2–Mo(s)": [2.05], "H4–Mo(s)": [2.15], "O5–Mo(s)": [2.02, 2.05]}, "own_bonds_Å": {"C1–H2": 1.13, "C1–H3": 1.09, "C1–H4": 1.12}, "bader_charge_e": -0.95, "bader_charges_e": {"C1": -0.14, "H2": 0.02, "H3": 0.09, "H4": 0.02, "O5": -0.95}, "work_function_eV": {"clean": 4.27, "with_it": 4.08}, "d_band_centre_of_the_bonded_atoms_when_clean_eV": -0.13, "largest_move_of_a_slab_atom_Å": 0.13, "wavenumbers_cm-1": "637i 91 171 274 297 397 445 558 600 957 1383 1482 2541 2785 3082", "structure_Å": "C1 0.00 0.00 1.90; H2 -0.16 1.07 1.57; H3 -0.45 -0.10 2.89; H4 1.04 -0.43 1.95; O5 -1.32 -1.23 1.21; Mo(s) 1.23 0.67 0.11; Mo(s) -0.47 -1.36 -0.65; Mo(s) -2.96 -0.84 0.09"}}, "run_times": ["a search for a fragment's poses with the learned potential PET-MAD (89 atoms): 257 s on 16 vCPUs (Intel Xeon).", "a search for a step's saddles with the learned potential PET-MAD (89 atoms): 769 s on 16 vCPUs (AMD EPYC).", "rev-vdW-DF2 search for a saddle and its ends in our DFT code, with the learned potential PET-MAD choosing the steps (89 atoms): 2,198 s on 16 vCPUs (Intel Xeon).", "rev-vdW-DF2 relaxation of a slab in our DFT code (84 atoms): 71 s on 16 vCPUs (Intel Xeon).", "rev-vdW-DF2 single point on a slab in our DFT code, with a search for lower electronic states, 3 runs (84 to 89 atoms): 55 to 1,473 s each on 16 vCPUs (AMD EPYC, Intel Xeon).", "r²SCAN+rVV10 single point on a slab in our DFT code, with a search for lower electronic states, 2 runs (84 to 89 atoms): 183 to 503 s each on 16 vCPUs (AMD EPYC, Intel Xeon).", "optB88-vdW single point on a slab in our DFT code, with a search for lower electronic states, 2 runs (84 to 89 atoms): 81 to 107 s each on 16 vCPUs (AMD EPYC, Intel Xeon).", "RPBE single point on a slab in our DFT code, with a search for lower electronic states, 2 runs (84 to 89 atoms): 62 to 168 s each on 16 vCPUs (AMD EPYC, Intel Xeon).", "searches for saddles and their ends with a learned potential, and not DFT (89 atoms): 20 s on one shared H100.", "rev-vdW-DF2 force constants of an adsorbate by finite differences in our DFT code (89 atoms): 1,972 s on 16 vCPUs (Intel Xeon)."]}